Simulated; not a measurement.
{"formula": "C10H9NO3S", "space_group": "P-1", "property": "relaxed structure and formation energy", "method": {"name": "r²SCAN+rVV10", "program": "dft", "known_error": "On molecular and organic crystals with hydrogen in our tests, none with a Hubbard U, it put 14 formation energies 0.1 eV per atom below their measured enthalpies, and made volumes 5% too small, on average. Its competing phases and elements may have used any of our builds. Put on one zero, their energies agreed within 0.13 meV per atom in nine of ten, but about one magnetic run in fifty ended in another state."}, "notes": ["The hull is built from a list of measured and predicted phases of these elements, in the same method. Most of those were relaxed by a learned potential and then loosely by DFT, which in a few left the potential's cell as it was.", "The formation energy leaves out zero-point energy, which matters with so much hydrogen.", "The cohesive energy is relative to free atoms, and not to free molecules.", "An organic compound can lie far above the hull and still keep, since its bonds change only over high barriers.", "The groups are judged by their atoms' distances, and leave out bonds to metals.", "A label such as C1 counts that element's sites, in the structure's order.", "The formation energy is relative to graphite, H₂ molecules, O₂ molecules, N₂ molecules and orthorhombic S₈.", "Our list of phases has no other structure of this formula, so none was compared.", "In a crystal of molecules, the gap in r²SCAN+rVV10 was typically 35 to 45% narrower than by G₀W₀ in our tests."], "structure": {"cell": {"a": 6.839, "b": 7.857, "c": 10.145, "alpha": 104.25, "beta": 93.79, "gamma": 112.57}, "sites": [["C", "2i", 0.0897, 0.2825, 0.1349], ["C", "2i", 0.1893, 0.7694, 0.4074], ["C", "2i", 0.2096, 0.4668, 0.3877], ["C", "2i", 0.211, 0.9541, 0.4706], ["C", "2i", 0.2406, 0.6574, 0.4784], ["C", "2i", 0.2897, 0.3003, 0.0767], ["C", "2i", 0.2833, 0.0251, 0.6131], ["C", "2i", 0.3138, 0.7292, 0.62], ["C", "2i", 0.3322, 0.9136, 0.6864], ["C", "2i", 0.3731, 0.1713, 0.0654], ["H", "2i", 0.0364, 0.7259, 0.942], ["H", "2i", 0.027, 0.1548, 0.1707], ["H", "2i", 0.1761, 0.0421, 0.4138], ["H", "2i", 0.3015, 0.1694, 0.6673], ["H", "2i", 0.2989, 0.0439, 0.0992], ["H", "2i", 0.3651, 0.4282, 0.0438], ["H", "2i", 0.3552, 0.6433, 0.676], ["H", "2i", 0.3885, 0.9739, 0.7969], ["H", "2i", 0.5194, 0.1916, 0.0234], ["O", "2i", 0.1315, 0.409, 0.8074], ["O", "2i", 0.2344, 0.724, 0.1435], ["O", "2i", 0.2436, 0.341, 0.4208], ["N", "2i", 0.1308, 0.4498, 0.2532], ["S", "2i", 0.0939, 0.6409, 0.2321]], "relaxed_in": "r²SCAN+rVV10", "before_relaxation": {"source": "a measured one from the Crystallography Open Database", "space_group": "P-1", "cell": {"a": 7.217, "b": 7.835, "c": 10.385, "alpha": 105.53, "beta": 91.59, "gamma": 112.05}, "sites": [["C", "2i", 0.0948, 0.2886, 0.1303], ["C", "2i", 0.1921, 0.7711, 0.4103], ["C", "2i", 0.2069, 0.4643, 0.3776], ["C", "2i", 0.2156, 0.9567, 0.4796], ["C", "2i", 0.2398, 0.6547, 0.473], ["C", "2i", 0.2824, 0.3007, 0.0688], ["C", "2i", 0.2853, 0.0205, 0.6155], ["C", "2i", 0.3111, 0.7211, 0.609], ["C", "2i", 0.3316, 0.9049, 0.6791], ["C", "2i", 0.3701, 0.1884, 0.0627], ["H", "2i", 0.006, 0.7163, 0.9359], ["H", "2i", 0.0409, 0.1707, 0.1557], ["H", "2i", 0.1855, 0.0347, 0.4364], ["H", "2i", 0.3017, 0.1442, 0.6656], ["H", "2i", 0.3186, 0.0859, 0.0985], ["H", "2i", 0.3394, 0.4011, 0.0317], ["H", "2i", 0.3443, 0.6445, 0.6521], ["H", "2i", 0.3777, 0.9521, 0.7713], ["H", "2i", 0.4866, 0.2074, 0.0223], ["O", "2i", 0.1073, 0.3953, 0.7908], ["O", "2i", 0.2323, 0.7352, 0.1532], ["O", "2i", 0.236, 0.3341, 0.4029], ["N", "2i", 0.1348, 0.4548, 0.2499], ["S", "2i", 0.1022, 0.6497, 0.2396]]}}, "values": {"formation_energy_eV_per_atom": -0.194, "energy_above_hull_meV_per_atom": 278, "cohesive_energy_eV_per_atom": 4.97, "band_gap_eV": 3.67, "gap_is_direct": true, "least_direct_gap_eV": 3.67, "density_g_per_cm3": 1.54, "volume_Å3_per_atom": 10.0, "magnetic_order": "none", "covalent_groups_of_non_metals_per_formula_unit": {"C10H9NO3S": 1}, "dimensions_of_bonding": 0, "is_polar": false, "nearest_neighbours_Å": {"C–H": 1.08, "C–O": 1.21, "C–C": 1.33, "C–N": 1.39, "O–S": 1.44}, "neighbours": {"C1": "2 H at 1.09 Å (108° apart), 1 N at 1.46 Å and 1 C at 1.50 Å (N–C–C 111°)", "C2": "2 C at 1.38 and 1.39 Å (123° apart) and 1 S at 1.75 Å", "C3": "1 O at 1.21 Å, 1 N at 1.39 Å and 1 C at 1.48 Å", "C4, C7, C8 and C9": "1 H at 1.08 to 1.09 Å and 2 C at 1.38 to 1.39 Å (C–C–C 117 to 121°)", "C5": "3 C (2 at 1.39 and 1 at 1.48 Å)", "C6": "1 H at 1.09 Å and 2 C at 1.33 and 1.50 Å (C–C–C 124°)", "C10": "2 H at 1.08 and 1.09 Å (118° apart) and 1 C at 1.33 Å", "H1, H2, H3, H4, H5, H6, H7, H8 and H9": "1 C at 1.08 to 1.09 Å", "O1 and O2": "1 S at 1.44 Å", "O3": "1 C at 1.21 Å", "N": "2 C at 1.39 and 1.46 Å (124° apart) and 1 S at 1.67 Å", "S": "2 O at 1.44 Å (117° apart), 1 N at 1.67 Å and 1 C at 1.75 Å"}, "lowest_mixture_of_other_formulas": [{"formula": "C", "share_of_atoms": 0.41}, {"formula": "H2O", "space_group": "R-3", "share_of_atoms": 0.292, "formation_energy_eV_per_atom": -1.067, "structure_is_from": "the Materials Project"}, {"formula": "(NH4)2CO3·H2O", "space_group": "Pnma", "share_of_atoms": 0.118, "formation_energy_eV_per_atom": -0.855, "structure_is_from": "OQMD"}, {"formula": "(NH4)2S5", "space_group": "P2_1/c", "share_of_atoms": 0.104, "formation_energy_eV_per_atom": -0.3, "structure_is_from": "the Materials Project"}, {"formula": "(NH4)2S", "space_group": "Fm-3m", "share_of_atoms": 0.076, "formation_energy_eV_per_atom": -0.377, "structure_is_from": "OQMD"}], "energy_above_that_mixture_meV_per_atom": 278}, "measured": ["Measured at an unlisted temperature: a = 7.217 Å, b = 7.835 Å, c = 10.385 Å, α = 105.53°, β = 91.59° and γ = 112.05° (Arshad et al., Acta Crystallographica E, 2009; COD 2221930). The relaxed volume is 7.5% smaller. In the measured cell, the relaxed fractional coordinates put every atom but H within 0.22 Å of its measured place, and every H within 0.31 Å. A measured place of H is often rough, above all where it was found with X-rays, which hardly see H and put it too near the atom that it is bonded to.", "Measured: volume 10.81 Å³/atom (296 K, diffraction)."], "notes_on_the_results": {"notes": ["DFT reaches this structure both by itself and after a learned potential has taken the relaxation's first steps. No distortion of lower symmetry was looked for, except any that an order of spins or orbitals brings, so the crystal may be unstable against one.", "Its volume ends 8% smaller than in the measured structure from which it began. The calculation leaves out thermal and zero-point expansion.", "The strongest bonds, judged by their lengths, form separate C₁₀H₉O₃NS groups, and the shortest contact between those is H–H at 2.14 Å. Between atoms other than H it is C–O at 3.13 Å.", "No moments survive from a start with parallel spins.", "The band gap is direct, at the zone-boundary point k = (0, 0.5, −0.5). The valence bands are as high at a point near k = (0.15, −0.53, 0.38), to within 0.01 eV. Here k is in the reciprocal axes of the conventional cell."]}, "run_times": {"relaxation_and_ground_state": ["The learned potential PET-MAD, first guess at the structure, which DFT may not use (48 atoms): 25 s on 4 vCPUs (Intel Xeon).", "r²SCAN+rVV10 single point, 2 runs (48 atoms, spin-polarised): 10 s (18 k-points) and 12 s (24 k-points) on 16 vCPUs (AMD EPYC).", "r²SCAN+rVV10 relaxation, 6 runs (48 atoms): from 8 s (18 k-points, 2 steps) to 39 s (24 k-points, 16 steps) on 16 vCPUs (AMD EPYC), summing to 2.2 min.", "r²SCAN+rVV10 single point with band energies, 3 runs (48 atoms, 24 k-points): from 11 s (bands at 30 k-points) to 19 s (bands at 92 k-points) on 16 vCPUs (AMD EPYC), summing to 43 s.", "Together these used 54 vCPU-minutes."]}}